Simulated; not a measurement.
{"formula": "Ba5Re3O15(NO3)", "space_group": "P6_3cm", "property": "orbital make-up of the electronic states", "method": {"name": "r²SCAN, with Löwdin's projections of the states", "program": "our DFT code", "known_error": "In our tests on 61 crystals, our DFT code and VASP agreed within 0.05 eV on a centre and 1 point on a share nine times in ten, but another choice of orbitals often changes a share by 10 to 60% of itself, and typically moves a centre by 0.1 eV, or by 0.3 for an early metal's d and 0.7 for a metal's p."}, "notes": ["Our DFT code projects the states on free atoms' orbitals, made orthogonal by Löwdin's method, and our own script averages over energy, so counts and shares are approximate.", "A shell's centre is the mean energy of the middle 80% of its filled states, over all its element's atoms, and its marks are the means around their 10% and 90% points. Its count includes its share of the bonds, so a formally empty shell has one too.", "What a shell has below the lowest energy that is counted, as in the 2s bands of N, O and F, is left out, so its count can be short.", "Energies are from the valence-band top, and states are counted down to −12 eV, or −17 for Ba 5p. A shell may have gaps between its marks, so its centre is a mean and needn't be a level. Weight in a distant band can pull a mark far out, and the centre too.", "The shares of the highest filled and the lowest empty state are means over any states that are degenerate with them. Those within 0.3 eV can differ, since a flatter band nearby can outweigh that state.", "The rest of the states lies in shells that aren't named, such as most elements' outer s, or in no orbital, as between the atoms. Most metals' empty p shells aren't projected on, so their neighbours' counts and shares take in part of that weight.", "The empty d shell of Ba is projected on for the shares, and not for the counts.", "The d shell of Ba is wide enough to take in part of the neighbours' states, so its weight in the filled states can be too high.", "These states are calculated without spin–orbit coupling, which would split Ba 5p and Re 5d.", "The remaining notes are on the crystal's structure and ground state.", "The gap in r²SCAN is typically 20 to 30% too narrow, by our tests."], "caution": "The crystal's structure or ground state is in some doubt; see the notes after the results.", "structure": {"cell": {"a": 11.281, "c": 7.697}, "sites": [["Ba", "4b", "1/3", "2/3", 0], ["Ba", "6c", 0.2778, 0, 0.2464], ["Re", "6c", 0.395, 0, 0.7977], ["N", "2a", 0, 0, 0.4136], ["O", "6c", 0.1109, 0, 0.912], ["O", "6c", 0.3036, 0, 0.6157], ["O", "12d", 0.1276, 0.5508, 0.2564], ["O", "12d", 0.1291, 0.3965, 0.9399]], "relaxed_in": "r²SCAN", "starting_structure": "a measured one from the Crystallography Open Database"}, "values": {"filled_shells": {"Ba 5p": {"electrons_per_atom": 5.9, "centre_eV": -10.44, "lower_mark_eV": -10.7, "upper_mark_eV": -9.3}, "Re 5d": {"electrons_per_atom": 3.8, "centre_eV": -4.86, "lower_mark_eV": -5.2, "upper_mark_eV": -4.5}, "N 2p": {"electrons_per_atom": 1.8, "centre_eV": -8.87, "lower_mark_eV": -9.4, "upper_mark_eV": -8.4}, "O 2p": {"electrons_per_atom": 4.9, "centre_eV": -2.52, "lower_mark_eV": -5.8, "upper_mark_eV": -0.6}}, "shares_within_0.3_eV_of_the_valence_band_top_percent": {"O 2p": 95, "Ba 5d": 3, "the rest": 2}, "shares_within_0.3_eV_of_the_conduction_band_bottom_percent": {"O 2p": 42, "Re 5d": 32, "N 2p": 16, "Ba 5d": 6, "the rest": 4}, "shares_of_the_highest_filled_state_percent": {"O 2p": 96, "Ba 5d": 2, "the rest": 2}, "shares_of_the_lowest_empty_state_percent": {"O 2p": 46, "N 2p": 29, "Re 5d": 13, "Ba 5d": 5, "the rest": 6}}, "ground_state": {"method": "r²SCAN", "program": "our DFT code", "energy_above_hull_meV_per_atom": 0, "magnetic_order": "none"}, "notes_on_the_results": {"notes": ["The highest energy at which Ba 5p holds most of the states is −9.93 eV, and the next band begins 0.75 eV above that.", "The remaining notes are on the crystal's structure and ground state.", "The crystal's relaxation moved far from the starting structure."]}, "run_times": {"this_property": ["Our DFT code, r²SCAN single point with density of states, 2 runs (54 atoms, 36 k-points, 288-point k-mesh for the density of states): 3.8 to 4.0 min each on 16 vCPUs (AMD EPYC).", "Of these, the runs added for the analysis of the shells (methods run: r²SCAN) used 61 vCPU-minutes.", "Of these, the runs added for the analysis of the band edges (methods run: r²SCAN) used 65 vCPU-minutes.", "A calculation may also rest on runs that weren't added for it."]}}